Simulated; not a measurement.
{"formula": "InGaCl4", "space_group": "Pnma", "property": "large polarons", "method": {"name": "r²SCAN+rVV10, by Fröhlich's model and Feynman's solution of it, from the band masses, the Born charges and the vibrations at Γ, with the response to a field in r²SCAN", "program": "dft", "known_error": "In our tests on six simple semiconductors and halides, the electrons' coupling lay within 20% of the value that follows from measurements in five (listed by Devreese, arXiv:cond-mat/0004497) and was half of it in CuCl (whose measured phonon we took from memory), and holes, edges of d or f bands and compounds of Pb, Bi or Po weren't tested."}, "notes": ["The remaining notes are on the crystal's structure and ground state.", "The gap of a halide in r²SCAN+rVV10 is typically 25 to 35% too narrow, by our tests."], "caution": "Some of these results are doubtful; see the notes after them.", "structure": {"cell": {"a": 10.502, "b": 6.974, "c": 9.312}, "sites": [["In", "4c", 0.2034, 0.25, 0.2271], ["Ga", "4c", 0.066, 0.25, 0.6861], ["Cl", "4c", 0.2443, 0.25, 0.5659], ["Cl", "4c", 0.3984, 0.25, 0.9509], ["Cl", "8d", 0.0653, 0.5015, 0.826]], "relaxed_in": "r²SCAN+rVV10", "starting_structure": "a calculated one from the Materials Cloud three-dimensional crystals database, as copied in the data set Massive Atomic Diversity"}, "values": {"electron_frohlich_coupling": null, "electron_polaron_binding_meV": null, "electron_polaron_mass_m_e": null, "hole_frohlich_coupling": null, "hole_polaron_binding_meV": null, "hole_polaron_mass_m_e": null, "mean_longitudinal_polar_phonon_meV": null}, "ground_state": {"method": "r²SCAN+rVV10", "program": "dft", "energy_above_hull_meV_per_atom": 0, "magnetic_order": "none"}, "notes_on_the_results": {"notes": ["A vibration at Γ is too near zero to tell whether the crystal would distort. It lies at 13i cm⁻¹, and its kinetic energy is 66% In and 33% Cl. The model can't be solved with that vibration. ε∞, which doesn't depend on the vibrations, is 3.33."]}, "run_times": {"this_property": ["r²SCAN+rVV10 finite-difference Γ-point phonons with their ground state (24 atoms, 16 k-points): 2.4 min on 16 vCPUs (AMD EPYC).", "r²SCAN DFPT permittivity and Born charges with their ground state (24 atoms, 16 k-points, further k-points of its own for the field's response): 40 s on 16 vCPUs (AMD EPYC).", "r²SCAN+rVV10 single point with band energies, 2 runs (24 atoms, 16 k-points): 22 s (bands at 56 k-points) and 33 s (bands at 99 k-points) on 16 vCPUs (AMD EPYC).", "r²SCAN+rVV10 single point with band energies (24 atoms, 16 k-points, bands at 1 k-point): 19 s on 4 vCPUs (AMD EPYC).", "Together these used 65 vCPU-minutes."]}}